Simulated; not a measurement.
{"material": "amorphous La₀.₅Sc₀.₅O₁.₂₉N₀.₁₄ on GaN", "family": "amorphous insulators on GaN and silicon carbide", "design": {"channel": "GaN", "host": "Sc", "guest": "La", "share": 0.5, "nitrogen": 0.1}, "what": "one periodic stack of amorphous La₀.₅Sc₀.₅O₁.₂₉N₀.₁₄ and GaN(0001), with two interfaces", "formula": "Ga120La21Sc21H18N126O63", "method": "Quenched from the melt with the learned potential PET-MAD, and partly relaxed in r²SCAN with the channel's inner planes held. The barriers use this stack's line-up, HSE06 edges for the channel, and dielectric-dependent PBE0 edges for the vibrating glass. The channel is two mirrored halves, whose backs are capped with hydrogen and face each other across a gap.", "check_against_measurements": {"summary": "Barriers for holes were compared with 18 photoemission values from three groups, mostly of simple oxides on GaN. A change of insulator within one group's values was 0.63 eV off, against 1.03 eV for predicting no change, but among the metal oxides alone it was hardly better than predicting no change. Barriers for electrons failed the same check (1.6 eV off, no better than no change), and oxynitrides, the interface's own dipole and the other properties are unchecked.", "properties": {"barrier for holes": {"bar": "missed, with an error in a change of 0.63 eV, where 0.5 was allowed and predicting no change gives 1.03", "least_change_taken_as_resolved": "0.65 eV"}}, "failed": {"barrier for electrons": "an error in a change of 1.63 eV, against a bar of 0.50 and 1.60 for predicting no change"}}, "known_limit": "Against 12 measured cases on GaN and SiC, ten of this method's conduction edges were within about 0.8 eV, as often high as low. MgO's was about 3 eV too low, and that of an oxide of Al and Ti 1.5 eV too high. So a change in the barrier for electrons between insulators was no better than predicting none.", "caveats": ["By our own rule, a cell is partly crystallised if its cations' strongest Bragg peak is over half a perfect crystal's. Glassy ones have 0.15 to 0.4 of it, and some lie between.", "The hybrid's gaps of these glasses can miss those of real films by about 2 eV either way. Silica's is 9.9 eV against a measured 8.9 (Afanas'ev and Stesmans, 2000), and MgO's barriers on GaN are 2.3 eV for holes and 0.1 for electrons, against a measured 1.2 and 2.8 (Supardan and colleagues, 2019)."], "against_photoemission": "This very pair wasn't compared. In the check's La₂O₃ on GaN, the barrier for holes is 0.97 eV below one group's measured value. Nitrogen moves the valence edge, and this design may miss by another amount.", "quench_ps": 13.8, "partly_crystallised": false, "strongest_bragg_peak_of_the_cations": 0.261, "barriers_ev": {"electrons": 1.123, "holes": 0.159}, "r2scan_gap_at_one_k_point_ev": 1.653, "largest_force_left_ev_angstrom": 0.07, "structure_from_learned_potential": {"lattice_angstrom": [[9.567, 5.524, 0.0], [-9.567, 5.524, 0.0], [0.0, 0.0, 47.133]], "sites_fractional": [["Ga", 0.0073, 0.5097, 0.5947], ["Ga", 0.1678, 0.8339, 0.594], ["Ga", 0.0083, 0.0018, 0.5942], ["Ga", 0.1681, 0.3345, 0.5973], ["Ga", 0.34, 0.6661, 0.5948], ["Ga", 0.3356, 0.1662, 0.5945], ["Ga", 0.502, 0.5003, 0.5957], ["Ga", 0.6702, 0.8345, 0.5949], ["Ga", 0.4993, 0.9938, 0.5946], ["Ga", 0.6721, 0.3342, 0.5952], ["Ga", 0.8319, 0.6649, 0.5935], ["Ga", 0.8336, 0.1673, 0.5947], ["N", 0.1749, 0.6712, 0.5811], ["N", 0.3349, 1.0, 0.5814], ["N", 0.1706, 0.1705, 0.5815], ["N", 0.3348, 0.4974, 0.582], ["N", 0.5051, 0.8325, 0.5807], ["N", 0.5039, 0.3343, 0.5822], ["N", 0.6658, 0.6662, 0.5815], ["N", 0.8388, 0.002, 0.582], ["N", 0.6657, 0.1639, 0.582], ["N", 0.8369, 0.5002, 0.5809], ["N", 0.0007, 0.832, 0.5812], ["N", 0.0021, 0.337, 0.5831], ["Ga", 0.168, 0.6672, 0.5398], ["Ga", 0.3336, 0.0001, 0.54], ["Ga", 0.1672, 0.1678, 0.5402], ["Ga", 0.3334, 0.4992, 0.5405], ["Ga", 0.5005, 0.8331, 0.5398], ["Ga", 0.5007, 0.3338, 0.5404], ["Ga", 0.666, 0.6665, 0.54], ["Ga", 0.8339, 0.0001, 0.5402], ["Ga", 0.6664, 0.1663, 0.5403], ["Ga", 0.8338, 0.4997, 0.5398], ["Ga", 0.0002, 0.8333, 0.5397], ["Ga", 0.0009, 0.334, 0.5408], ["N", 0.0, 0.5, 0.5266], ["N", 0.1667, 0.8333, 0.5266], ["N", 0.0, 0.0, 0.5266], ["N", 0.1667, 0.3333, 0.5266], ["N", 0.3333, 0.6667, 0.5266], ["N", 0.3333, 0.1667, 0.5266], ["N", 0.5, 0.5, 0.5266], ["N", 0.6667, 0.8333, 0.5266], ["N", 0.5, 0.0, 0.5266], ["N", 0.6667, 0.3333, 0.5266], ["N", 0.8333, 0.6667, 0.5266], ["N", 0.8333, 0.1667, 0.5266], ["Ga", 0.0, 0.5, 0.4851], ["Ga", 0.1667, 0.8333, 0.4851], ["Ga", 0.0, 0.0, 0.4851], ["Ga", 0.1667, 0.3333, 0.4851], ["Ga", 0.3333, 0.6667, 0.4851], ["Ga", 0.3333, 0.1667, 0.4851], ["Ga", 0.5, 0.5, 0.4851], ["Ga", 0.6667, 0.8333, 0.4851], ["Ga", 0.5, 0.0, 0.4851], ["Ga", 0.6667, 0.3333, 0.4851], ["Ga", 0.8333, 0.6667, 0.4851], ["Ga", 0.8333, 0.1667, 0.4851], ["N", 0.1667, 0.6667, 0.4715], ["N", 0.3333, 1.0, 0.4715], ["N", 0.1667, 0.1667, 0.4715], ["N", 0.3333, 0.5, 0.4715], ["N", 0.5, 0.8333, 0.4715], ["N", 0.5, 0.3333, 0.4715], ["N", 0.6667, 0.6667, 0.4715], ["N", 0.8333, 1.0, 0.4715], ["N", 0.6667, 0.1667, 0.4715], ["N", 0.8333, 0.5, 0.4715], ["N", 0.0, 0.8333, 0.4715], ["N", 1.0, 0.3333, 0.4715], ["Ga", 0.1667, 0.6667, 0.43], ["Ga", 0.3333, 1.0, 0.43], ["Ga", 0.1667, 0.1667, 0.43], ["Ga", 0.3333, 0.5, 0.43], ["Ga", 0.5, 0.8333, 0.43], ["Ga", 0.5, 0.3333, 0.43], ["Ga", 0.6667, 0.6667, 0.43], ["Ga", 0.8333, 1.0, 0.43], ["Ga", 0.6667, 0.1667, 0.43], ["Ga", 0.8333, 0.5, 0.43], ["Ga", 0.0, 0.8333, 0.43], ["Ga", 1.0, 0.3333, 0.43], ["N", 0.0, 0.5, 0.4164], ["N", 0.1667, 0.8333, 0.4164], ["N", 0.0, 0.0, 0.4164], ["N", 0.1667, 0.3333, 0.4164], ["N", 0.3333, 0.6667, 0.4164], ["N", 0.3333, 0.1667, 0.4164], ["N", 0.5, 0.5, 0.4164], ["N", 0.6667, 0.8333, 0.4164], ["N", 0.5, 0.0, 0.4164], ["N", 0.6667, 0.3333, 0.4164], ["N", 0.8333, 0.6667, 0.4164], ["N", 0.8333, 0.1667, 0.4164], ["Ga", 0.0, 0.5, 0.3749], ["Ga", 0.1667, 0.8333, 0.3749], ["Ga", 0.0, 0.0, 0.3749], ["Ga", 0.1667, 0.3333, 0.3749], ["Ga", 0.3333, 0.6667, 0.3749], ["Ga", 0.3333, 0.1667, 0.3749], ["Ga", 0.5, 0.5, 0.3749], ["Ga", 0.6667, 0.8333, 0.3749], ["Ga", 0.5, 0.0, 0.3749], ["Ga", 0.6667, 0.3333, 0.3749], ["Ga", 0.8333, 0.6667, 0.3749], ["Ga", 0.8333, 0.1667, 0.3749], ["N", 0.1667, 0.6667, 0.3613], ["N", 0.3333, 1.0, 0.3613], ["N", 0.1667, 0.1667, 0.3613], ["N", 0.3333, 0.5, 0.3613], ["N", 0.5, 0.8333, 0.3613], ["N", 0.5, 0.3333, 0.3613], ["N", 0.6667, 0.6667, 0.3613], ["N", 0.8333, 1.0, 0.3613], ["N", 0.6667, 0.1667, 0.3613], ["N", 0.8333, 0.5, 0.3613], ["N", 0.0, 0.8333, 0.3613], ["N", 1.0, 0.3333, 0.3613], ["H", 0.3333, 1.0, 0.3396], ["H", 0.1667, 0.1667, 0.3396], ["H", 0.3333, 0.5, 0.3396], ["H", 0.5, 0.8333, 0.3396], ["H", 0.6667, 0.6667, 0.3396], ["H", 0.6667, 0.1667, 0.3396], ["H", 0.8333, 0.5, 0.3396], ["H", 0.0, 0.8333, 0.3396], ["H", 1.0, 0.3333, 0.3396], ["Ga", 0.9978, 0.498, 0.001], ["Ga", 0.1665, 0.837, 0.9947], ["Ga", 0.9936, 0.9928, 0.9983], ["Ga", 0.1604, 0.3294, 0.9951], ["Ga", 0.3243, 0.6673, 0.0008], ["Ga", 0.3305, 0.1732, 0.0007], ["Ga", 0.5016, 0.4963, 0.0136], ["Ga", 0.6518, 0.8257, 0.9986], ["Ga", 0.5015, 0.0068, 0.9953], ["Ga", 0.6663, 0.3319, 0.9989], ["Ga", 0.8303, 0.6707, 0.0027], ["Ga", 0.8358, 0.1658, 0.0012], ["N", 0.1612, 0.6702, 0.0133], ["N", 0.3325, 0.0035, 0.0112], ["N", 0.1574, 0.1646, 0.0125], ["N", 0.3311, 0.4973, 0.0127], ["N", 0.4923, 0.8353, 0.0125], ["N", 0.5031, 0.3299, 0.0163], ["N", 0.6632, 0.6696, 0.0161], ["N", 0.8249, 0.9902, 0.0127], ["N", 0.6676, 0.1667, 0.013], ["N", 0.8301, 0.5006, 0.0134], ["N", 0.003, 0.8343, 0.013], ["N", 0.003, 0.3342, 0.014], ["Ga", 0.1652, 0.6684, 0.0547], ["Ga", 0.3332, 0.9991, 0.0534], ["Ga", 0.1647, 0.1665, 0.0541], ["Ga", 0.3279, 0.4992, 0.0558], ["Ga", 0.4997, 0.8349, 0.0542], ["Ga", 0.5007, 0.3286, 0.0573], ["Ga", 0.67, 0.6712, 0.0573], ["Ga", 0.8326, 0.9985, 0.0544], ["Ga", 0.6661, 0.1656, 0.0544], ["Ga", 0.8328, 0.4993, 0.0549], ["Ga", 0.003, 0.8352, 0.0545], ["Ga", 0.0007, 0.3333, 0.0549], ["N", 0.0, 0.5, 0.0687], ["N", 0.1667, 0.8333, 0.0687], ["N", 0.0, 0.0, 0.0687], ["N", 0.1667, 0.3333, 0.0687], ["N", 0.3333, 0.6667, 0.0687], ["N", 0.3333, 0.1667, 0.0687], ["N", 0.5, 0.5, 0.0687], ["N", 0.6667, 0.8333, 0.0687], ["N", 0.5, 0.0, 0.0687], ["N", 0.6667, 0.3333, 0.0687], ["N", 0.8333, 0.6667, 0.0687], ["N", 0.8333, 0.1667, 0.0687], ["Ga", 0.0, 0.5, 0.1102], ["Ga", 0.1667, 0.8333, 0.1102], ["Ga", 0.0, 0.0, 0.1102], ["Ga", 0.1667, 0.3333, 0.1102], ["Ga", 0.3333, 0.6667, 0.1102], ["Ga", 0.3333, 0.1667, 0.1102], ["Ga", 0.5, 0.5, 0.1102], ["Ga", 0.6667, 0.8333, 0.1102], ["Ga", 0.5, 0.0, 0.1102], ["Ga", 0.6667, 0.3333, 0.1102], ["Ga", 0.8333, 0.6667, 0.1102], ["Ga", 0.8333, 0.1667, 0.1102], ["N", 0.1667, 0.6667, 0.1238], ["N", 0.3333, 1.0, 0.1238], ["N", 0.1667, 0.1667, 0.1238], ["N", 0.3333, 0.5, 0.1238], ["N", 0.5, 0.8333, 0.1238], ["N", 0.5, 0.3333, 0.1238], ["N", 0.6667, 0.6667, 0.1238], ["N", 0.8333, 1.0, 0.1238], ["N", 0.6667, 0.1667, 0.1238], ["N", 0.8333, 0.5, 0.1238], ["N", 0.0, 0.8333, 0.1238], ["N", 1.0, 0.3333, 0.1238], ["Ga", 0.1667, 0.6667, 0.1653], ["Ga", 0.3333, 1.0, 0.1653], ["Ga", 0.1667, 0.1667, 0.1653], ["Ga", 0.3333, 0.5, 0.1653], ["Ga", 0.5, 0.8333, 0.1653], ["Ga", 0.5, 0.3333, 0.1653], ["Ga", 0.6667, 0.6667, 0.1653], ["Ga", 0.8333, 1.0, 0.1653], ["Ga", 0.6667, 0.1667, 0.1653], ["Ga", 0.8333, 0.5, 0.1653], ["Ga", 0.0, 0.8333, 0.1653], ["Ga", 1.0, 0.3333, 0.1653], ["N", 0.0, 0.5, 0.1789], ["N", 0.1667, 0.8333, 0.1789], ["N", 0.0, 0.0, 0.1789], ["N", 0.1667, 0.3333, 0.1789], ["N", 0.3333, 0.6667, 0.1789], ["N", 0.3333, 0.1667, 0.1789], ["N", 0.5, 0.5, 0.1789], ["N", 0.6667, 0.8333, 0.1789], ["N", 0.5, 0.0, 0.1789], ["N", 0.6667, 0.3333, 0.1789], ["N", 0.8333, 0.6667, 0.1789], ["N", 0.8333, 0.1667, 0.1789], ["Ga", 0.0, 0.5, 0.2204], ["Ga", 0.1667, 0.8333, 0.2204], ["Ga", 0.0, 0.0, 0.2204], ["Ga", 0.1667, 0.3333, 0.2204], ["Ga", 0.3333, 0.6667, 0.2204], ["Ga", 0.3333, 0.1667, 0.2204], ["Ga", 0.5, 0.5, 0.2204], ["Ga", 0.6667, 0.8333, 0.2204], ["Ga", 0.5, 0.0, 0.2204], ["Ga", 0.6667, 0.3333, 0.2204], ["Ga", 0.8333, 0.6667, 0.2204], ["Ga", 0.8333, 0.1667, 0.2204], ["N", 0.1667, 0.6667, 0.234], ["N", 0.3333, 1.0, 0.234], ["N", 0.1667, 0.1667, 0.234], ["N", 0.3333, 0.5, 0.234], ["N", 0.5, 0.8333, 0.234], ["N", 0.5, 0.3333, 0.234], ["N", 0.6667, 0.6667, 0.234], ["N", 0.8333, 1.0, 0.234], ["N", 0.6667, 0.1667, 0.234], ["N", 0.8333, 0.5, 0.234], ["N", 0.0, 0.8333, 0.234], ["N", 1.0, 0.3333, 0.234], ["H", 0.3333, 1.0, 0.2556], ["H", 0.1667, 0.1667, 0.2556], ["H", 0.3333, 0.5, 0.2556], ["H", 0.5, 0.8333, 0.2556], ["H", 0.6667, 0.6667, 0.2556], ["H", 0.6667, 0.1667, 0.2556], ["H", 0.8333, 0.5, 0.2556], ["H", 0.0, 0.8333, 0.2556], ["H", 1.0, 0.3333, 0.2556], ["O", 0.3628, 0.6743, 0.6335], ["O", 0.9859, 0.4872, 0.9621], ["La", 0.555, 0.8064, 0.7913], ["Sc", 0.8132, 0.5219, 0.7215], ["La", 0.5582, 0.144, 0.665], ["O", 0.5304, 0.9335, 0.752], ["Sc", 0.607, 0.6083, 0.7305], ["O", 0.6075, 0.775, 0.9599], ["Sc", 0.8806, 0.8495, 0.7097], ["La", 0.4178, 0.5135, 0.9518], ["La", 0.6116, 0.4935, 0.8807], ["Sc", 0.1756, 0.9995, 0.6612], ["O", 0.9412, 0.6748, 0.7984], ["O", 0.6636, 0.8059, 0.7171], ["O", 0.4662, 0.2711, 0.849], ["O", 0.4248, 0.5037, 0.7038], ["O", 0.3303, 0.2937, 0.796], ["La", 0.1095, 0.9115, 0.905], ["O", 0.7083, 0.6314, 0.6884], ["O", 0.0121, 0.3093, 0.904], ["O", 0.6634, 0.3339, 0.9597], ["O", 0.8005, 0.685, 0.965], ["O", 0.3178, 0.7007, 0.6908], ["O", 0.739, 0.1552, 0.8723], ["Sc", 0.9323, 0.0539, 0.7867], ["N", 0.3497, 0.9829, 0.8947], ["O", 0.9945, 0.156, 0.8237], ["O", 0.3086, 0.5671, 0.9071], ["O", 0.0211, 0.0026, 0.6337], ["O", 0.832, 0.158, 0.6347], ["O", 0.5162, 0.5875, 0.7689], ["O", 0.3586, 0.2537, 0.9656], ["N", 0.0178, 0.0, 0.7415], ["O", 0.5045, 0.8651, 0.8343], ["La", 0.5196, 0.074, 0.8534], ["O", 0.6108, 0.4175, 0.7338], ["O", 0.8843, 0.0334, 0.692], ["La", 0.3828, 0.6252, 0.8533], ["O", 0.5029, 0.3181, 0.6781], ["O", 0.6908, 0.8439, 0.6345], ["O", 0.178, 0.8439, 0.9548], ["O", 0.979, 0.9737, 0.9583], ["O", 0.8693, 0.1687, 0.963], ["O", 0.6664, 0.1274, 0.7058], ["La", 0.9082, 0.0783, 0.8726], ["O", 0.2188, 0.1762, 0.6869], ["Sc", 0.0188, 0.1521, 0.9387], ["Sc", 0.7151, 0.0024, 0.7265], ["N", 0.1723, 0.3486, 0.954], ["N", 0.386, 0.1246, 0.7414], ["Sc", 0.9885, 0.8236, 0.7685], ["O", 0.6008, 0.2105, 0.8037], ["Sc", 0.9734, 0.6764, 0.6556], ["O", 0.3247, 0.1595, 0.6339], ["O", 0.4302, 0.3941, 0.9124], ["O", 0.8681, 0.4307, 0.7501], ["O", 0.1727, 0.3384, 0.6368], ["La", 0.6381, 0.203, 0.7566], ["O", 0.1584, 0.8315, 0.6344], ["O", 0.6861, 0.3359, 0.6342], ["Sc", 0.2346, 0.1328, 0.7652], ["O", 0.2461, 0.2986, 0.7418], ["Sc", 0.8604, 0.0062, 0.6498], ["La", 0.5308, 0.6916, 0.6676], ["O", 0.4766, 0.9611, 0.6334], ["Sc", 0.4119, 0.2918, 0.7167], ["La", 0.851, 0.745, 0.8336], ["Sc", 0.7848, 0.8272, 0.9392], ["La", 0.4456, 0.1941, 0.931], ["La", 0.9673, 0.3605, 0.6613], ["O", 0.7806, 0.6998, 0.9067], ["O", 0.8172, 0.6444, 0.6324], ["La", 0.8424, 0.5442, 0.938], ["O", 0.7777, 0.5038, 0.8463], ["O", 0.0836, 0.3536, 0.7002], ["La", 0.3234, 0.8903, 0.7276], ["O", 0.8289, 0.6958, 0.7397], ["O", 0.7057, 0.3607, 0.9023], ["Sc", 0.2296, 0.3457, 0.8984], ["O", 0.7953, 0.8574, 0.7953], ["O", 0.3268, 0.9629, 0.6798], ["N", 0.1272, 0.1307, 0.9015], ["O", 0.119, 0.7597, 0.7531], ["Sc", 0.3103, 0.8019, 0.6531], ["O", 0.295, 0.6353, 0.962], ["O", 0.0326, 0.5488, 0.6337], ["Sc", 0.1177, 0.4881, 0.9337], ["La", 0.2101, 0.1616, 0.8387], ["Sc", 0.0759, 0.1717, 0.7147], ["La", 0.7235, 0.1571, 0.9305], ["Sc", 0.3186, 0.4598, 0.7776], ["O", 0.1027, 0.0004, 0.7955], ["La", 0.3596, 0.8262, 0.9315], ["O", 0.2256, 0.5471, 0.7526], ["O", 0.8648, 0.5008, 0.681], ["O", 0.0101, 0.9219, 0.86], ["Sc", 0.2549, 0.5184, 0.7135], ["Sc", 0.3286, 0.3181, 0.6548], ["O", 0.3123, 0.5881, 0.807], ["La", 0.577, 0.3986, 0.8109], ["O", 0.0172, 0.8367, 0.6831], ["O", 0.8149, 0.0017, 0.9164], ["N", 0.5143, 0.0245, 0.9551], ["O", 0.2562, 0.3791, 0.8576], ["La", 0.052, 0.5613, 0.779], ["O", 0.5041, 0.4945, 0.6363], ["O", 0.5834, 0.6137, 0.8409], ["La", 0.8918, 0.4052, 0.8727], ["O", 0.0241, 0.5765, 0.9045], ["O", 0.8181, 0.1075, 0.7611], ["Sc", 0.6686, 0.4846, 0.658]]}, "structure_after_r2scan": {"lattice_angstrom": [[9.567, 5.524, 0.0], [-9.567, 5.524, 0.0], [0.0, 0.0, 47.133]], "sites_fractional": [["Ga", 0.0083, 0.5094, 0.5949], ["Ga", 0.1683, 0.8331, 0.5945], ["Ga", 0.0089, 0.0006, 0.5947], ["Ga", 0.1688, 0.3332, 0.5973], ["Ga", 0.3412, 0.6651, 0.5953], ["Ga", 0.3359, 0.1653, 0.595], ["Ga", 0.5022, 0.4991, 0.5963], ["Ga", 0.6706, 0.8335, 0.5956], ["Ga", 0.4993, 0.9927, 0.5945], ["Ga", 0.6728, 0.3334, 0.5954], ["Ga", 0.8322, 0.6638, 0.5939], ["Ga", 0.8337, 0.1659, 0.5951], ["N", 0.1763, 0.6711, 0.5812], ["N", 0.3348, 0.9992, 0.5814], ["N", 0.171, 0.1691, 0.5816], ["N", 0.3355, 0.4965, 0.5821], ["N", 0.506, 0.8316, 0.5809], ["N", 0.5043, 0.3336, 0.5824], ["N", 0.6661, 0.6653, 0.5818], ["N", 0.8393, 0.0009, 0.5822], ["N", 0.6662, 0.163, 0.582], ["N", 0.8378, 0.4998, 0.581], ["N", 0.001, 0.8307, 0.5813], ["N", 0.0023, 0.336, 0.5831], ["Ga", 0.1683, 0.6675, 0.5401], ["Ga", 0.3335, 0.0001, 0.5401], ["Ga", 0.1674, 0.1677, 0.5404], ["Ga", 0.3335, 0.4993, 0.5407], ["Ga", 0.5008, 0.8329, 0.54], ["Ga", 0.5006, 0.3337, 0.5407], ["Ga", 0.6659, 0.6664, 0.5403], ["Ga", 0.834, 0.9999, 0.5405], ["Ga", 0.6664, 0.1662, 0.5404], ["Ga", 0.8339, 0.4997, 0.54], ["Ga", 0.0001, 0.8331, 0.54], ["Ga", 0.0008, 0.334, 0.5409], ["N", 0.0, 0.5, 0.5266], ["N", 0.1667, 0.8333, 0.5266], ["N", 0.0, 0.0, 0.5266], ["N", 0.1667, 0.3333, 0.5266], ["N", 0.3333, 0.6667, 0.5266], ["N", 0.3333, 0.1667, 0.5266], ["N", 0.5, 0.5, 0.5266], ["N", 0.6667, 0.8333, 0.5266], ["N", 0.5, 0.0, 0.5266], ["N", 0.6667, 0.3333, 0.5266], ["N", 0.8333, 0.6667, 0.5266], ["N", 0.8333, 0.1667, 0.5266], ["Ga", 0.0, 0.5, 0.4851], ["Ga", 0.1667, 0.8333, 0.4851], ["Ga", 0.0, 0.0, 0.4851], ["Ga", 0.1667, 0.3333, 0.4851], ["Ga", 0.3333, 0.6667, 0.4851], ["Ga", 0.3333, 0.1667, 0.4851], ["Ga", 0.5, 0.5, 0.4851], ["Ga", 0.6667, 0.8333, 0.4851], ["Ga", 0.5, 0.0, 0.4851], ["Ga", 0.6667, 0.3333, 0.4851], ["Ga", 0.8333, 0.6667, 0.4851], ["Ga", 0.8333, 0.1667, 0.4851], ["N", 0.1667, 0.6667, 0.4715], ["N", 0.3333, 1.0, 0.4715], ["N", 0.1667, 0.1667, 0.4715], ["N", 0.3333, 0.5, 0.4715], ["N", 0.5, 0.8333, 0.4715], ["N", 0.5, 0.3333, 0.4715], ["N", 0.6667, 0.6667, 0.4715], ["N", 0.8333, 1.0, 0.4715], ["N", 0.6667, 0.1667, 0.4715], ["N", 0.8333, 0.5, 0.4715], ["N", 0.0, 0.8333, 0.4715], ["N", 1.0, 0.3333, 0.4715], ["Ga", 0.1667, 0.6667, 0.43], ["Ga", 0.3333, 1.0, 0.43], ["Ga", 0.1667, 0.1667, 0.43], ["Ga", 0.3333, 0.5, 0.43], ["Ga", 0.5, 0.8333, 0.43], ["Ga", 0.5, 0.3333, 0.43], ["Ga", 0.6667, 0.6667, 0.43], ["Ga", 0.8333, 1.0, 0.43], ["Ga", 0.6667, 0.1667, 0.43], ["Ga", 0.8333, 0.5, 0.43], ["Ga", 0.0, 0.8333, 0.43], ["Ga", 1.0, 0.3333, 0.43], ["N", 0.0, 0.5, 0.4164], ["N", 0.1667, 0.8333, 0.4164], ["N", 0.0, 0.0, 0.4164], ["N", 0.1667, 0.3333, 0.4164], ["N", 0.3333, 0.6667, 0.4164], ["N", 0.3333, 0.1667, 0.4164], ["N", 0.5, 0.5, 0.4164], ["N", 0.6667, 0.8333, 0.4164], ["N", 0.5, 0.0, 0.4164], ["N", 0.6667, 0.3333, 0.4164], ["N", 0.8333, 0.6667, 0.4164], ["N", 0.8333, 0.1667, 0.4164], ["Ga", 0.0, 0.5, 0.3749], ["Ga", 0.1667, 0.8333, 0.3749], ["Ga", 0.0, 0.0, 0.3749], ["Ga", 0.1667, 0.3333, 0.3749], ["Ga", 0.3333, 0.6667, 0.3749], ["Ga", 0.3333, 0.1667, 0.3749], ["Ga", 0.5, 0.5, 0.3749], ["Ga", 0.6667, 0.8333, 0.3749], ["Ga", 0.5, 0.0, 0.3749], ["Ga", 0.6667, 0.3333, 0.3749], ["Ga", 0.8333, 0.6667, 0.3749], ["Ga", 0.8333, 0.1667, 0.3749], ["N", 0.1667, 0.6667, 0.3613], ["N", 0.3333, 1.0, 0.3613], ["N", 0.1667, 0.1667, 0.3613], ["N", 0.3333, 0.5, 0.3613], ["N", 0.5, 0.8333, 0.3613], ["N", 0.5, 0.3333, 0.3613], ["N", 0.6667, 0.6667, 0.3613], ["N", 0.8333, 1.0, 0.3613], ["N", 0.6667, 0.1667, 0.3613], ["N", 0.8333, 0.5, 0.3613], ["N", 0.0, 0.8333, 0.3613], ["N", 1.0, 0.3333, 0.3613], ["H", 0.3333, 1.0, 0.3396], ["H", 0.1667, 0.1667, 0.3396], ["H", 0.3333, 0.5, 0.3396], ["H", 0.5, 0.8333, 0.3396], ["H", 0.6667, 0.6667, 0.3396], ["H", 0.6667, 0.1667, 0.3396], ["H", 0.8333, 0.5, 0.3396], ["H", 0.0, 0.8333, 0.3396], ["H", 1.0, 0.3333, 0.3396], ["Ga", 0.9961, 0.4996, 0.0001], ["Ga", 0.165, 0.8382, 0.9953], ["Ga", 0.992, 0.9933, 0.9982], ["Ga", 0.1583, 0.3298, 0.9946], ["Ga", 0.3229, 0.6681, 0.0005], ["Ga", 0.3295, 0.175, 0.0008], ["Ga", 0.5009, 0.4962, 0.0123], ["Ga", 0.6511, 0.8265, 0.9996], ["Ga", 0.4991, 0.0056, 0.9954], ["Ga", 0.6649, 0.3311, 0.9992], ["Ga", 0.8313, 0.6709, 0.0023], ["Ga", 0.8336, 0.1665, 0.0009], ["N", 0.1597, 0.6707, 0.0133], ["N", 0.3312, 0.0049, 0.0115], ["N", 0.1558, 0.1651, 0.0125], ["N", 0.3306, 0.4981, 0.0123], ["N", 0.4907, 0.835, 0.013], ["N", 0.5026, 0.3306, 0.0164], ["N", 0.6635, 0.6691, 0.0159], ["N", 0.8243, 0.9919, 0.0128], ["N", 0.6657, 0.1661, 0.0131], ["N", 0.8287, 0.5005, 0.0135], ["N", 0.002, 0.8355, 0.0132], ["N", 0.0012, 0.3355, 0.0136], ["Ga", 0.1647, 0.6682, 0.0545], ["Ga", 0.333, 0.9994, 0.0533], ["Ga", 0.1641, 0.1665, 0.054], ["Ga", 0.3282, 0.4992, 0.0553], ["Ga", 0.499, 0.8349, 0.0543], ["Ga", 0.5008, 0.3293, 0.0571], ["Ga", 0.6696, 0.6705, 0.0569], ["Ga", 0.8327, 0.999, 0.0543], ["Ga", 0.6659, 0.1656, 0.0543], ["Ga", 0.8326, 0.4993, 0.0548], ["Ga", 0.0027, 0.8352, 0.0544], ["Ga", 0.0006, 0.3337, 0.0545], ["N", 0.0, 0.5, 0.0687], ["N", 0.1667, 0.8333, 0.0687], ["N", 0.0, 0.0, 0.0687], ["N", 0.1667, 0.3333, 0.0687], ["N", 0.3333, 0.6667, 0.0687], ["N", 0.3333, 0.1667, 0.0687], ["N", 0.5, 0.5, 0.0687], ["N", 0.6667, 0.8333, 0.0687], ["N", 0.5, 0.0, 0.0687], ["N", 0.6667, 0.3333, 0.0687], ["N", 0.8333, 0.6667, 0.0687], ["N", 0.8333, 0.1667, 0.0687], ["Ga", 0.0, 0.5, 0.1102], ["Ga", 0.1667, 0.8333, 0.1102], ["Ga", 0.0, 0.0, 0.1102], ["Ga", 0.1667, 0.3333, 0.1102], ["Ga", 0.3333, 0.6667, 0.1102], ["Ga", 0.3333, 0.1667, 0.1102], ["Ga", 0.5, 0.5, 0.1102], ["Ga", 0.6667, 0.8333, 0.1102], ["Ga", 0.5, 0.0, 0.1102], ["Ga", 0.6667, 0.3333, 0.1102], ["Ga", 0.8333, 0.6667, 0.1102], ["Ga", 0.8333, 0.1667, 0.1102], ["N", 0.1667, 0.6667, 0.1238], ["N", 0.3333, 1.0, 0.1238], ["N", 0.1667, 0.1667, 0.1238], ["N", 0.3333, 0.5, 0.1238], ["N", 0.5, 0.8333, 0.1238], ["N", 0.5, 0.3333, 0.1238], ["N", 0.6667, 0.6667, 0.1238], ["N", 0.8333, 1.0, 0.1238], ["N", 0.6667, 0.1667, 0.1238], ["N", 0.8333, 0.5, 0.1238], ["N", 0.0, 0.8333, 0.1238], ["N", 1.0, 0.3333, 0.1238], ["Ga", 0.1667, 0.6667, 0.1653], ["Ga", 0.3333, 1.0, 0.1653], ["Ga", 0.1667, 0.1667, 0.1653], ["Ga", 0.3333, 0.5, 0.1653], ["Ga", 0.5, 0.8333, 0.1653], ["Ga", 0.5, 0.3333, 0.1653], ["Ga", 0.6667, 0.6667, 0.1653], ["Ga", 0.8333, 1.0, 0.1653], ["Ga", 0.6667, 0.1667, 0.1653], ["Ga", 0.8333, 0.5, 0.1653], ["Ga", 0.0, 0.8333, 0.1653], ["Ga", 1.0, 0.3333, 0.1653], ["N", 0.0, 0.5, 0.1789], ["N", 0.1667, 0.8333, 0.1789], ["N", 0.0, 0.0, 0.1789], ["N", 0.1667, 0.3333, 0.1789], ["N", 0.3333, 0.6667, 0.1789], ["N", 0.3333, 0.1667, 0.1789], ["N", 0.5, 0.5, 0.1789], ["N", 0.6667, 0.8333, 0.1789], ["N", 0.5, 0.0, 0.1789], ["N", 0.6667, 0.3333, 0.1789], ["N", 0.8333, 0.6667, 0.1789], ["N", 0.8333, 0.1667, 0.1789], ["Ga", 0.0, 0.5, 0.2204], ["Ga", 0.1667, 0.8333, 0.2204], ["Ga", 0.0, 0.0, 0.2204], ["Ga", 0.1667, 0.3333, 0.2204], ["Ga", 0.3333, 0.6667, 0.2204], ["Ga", 0.3333, 0.1667, 0.2204], ["Ga", 0.5, 0.5, 0.2204], ["Ga", 0.6667, 0.8333, 0.2204], ["Ga", 0.5, 0.0, 0.2204], ["Ga", 0.6667, 0.3333, 0.2204], ["Ga", 0.8333, 0.6667, 0.2204], ["Ga", 0.8333, 0.1667, 0.2204], ["N", 0.1667, 0.6667, 0.234], ["N", 0.3333, 1.0, 0.234], ["N", 0.1667, 0.1667, 0.234], ["N", 0.3333, 0.5, 0.234], ["N", 0.5, 0.8333, 0.234], ["N", 0.5, 0.3333, 0.234], ["N", 0.6667, 0.6667, 0.234], ["N", 0.8333, 1.0, 0.234], ["N", 0.6667, 0.1667, 0.234], ["N", 0.8333, 0.5, 0.234], ["N", 0.0, 0.8333, 0.234], ["N", 1.0, 0.3333, 0.234], ["H", 0.3333, 1.0, 0.2556], ["H", 0.1667, 0.1667, 0.2556], ["H", 0.3333, 0.5, 0.2556], ["H", 0.5, 0.8333, 0.2556], ["H", 0.6667, 0.6667, 0.2556], ["H", 0.6667, 0.1667, 0.2556], ["H", 0.8333, 0.5, 0.2556], ["H", 0.0, 0.8333, 0.2556], ["H", 1.0, 0.3333, 0.2556], ["O", 0.3646, 0.6715, 0.6338], ["O", 0.9794, 0.4945, 0.9616], ["La", 0.5503, 0.7966, 0.7929], ["Sc", 0.8155, 0.5241, 0.7214], ["La", 0.5567, 0.1407, 0.6648], ["O", 0.5475, 0.9387, 0.7545], ["Sc", 0.608, 0.6054, 0.7321], ["O", 0.6025, 0.7694, 0.9618], ["Sc", 0.8842, 0.848, 0.7105], ["La", 0.4111, 0.5195, 0.95], ["La", 0.5739, 0.4818, 0.8773], ["Sc", 0.1767, 0.9973, 0.6622], ["O", 0.9506, 0.678, 0.799], ["O", 0.6649, 0.8001, 0.7173], ["O", 0.4522, 0.255, 0.8458], ["O", 0.4286, 0.5014, 0.7046], ["O", 0.3198, 0.2877, 0.7958], ["La", 0.1026, 0.9143, 0.9051], ["O", 0.7122, 0.6243, 0.6897], ["O", 0.9986, 0.3042, 0.904], ["O", 0.6566, 0.3285, 0.9601], ["O", 0.8093, 0.69, 0.9647], ["O", 0.3293, 0.7035, 0.6906], ["O", 0.7236, 0.1463, 0.8723], ["Sc", 0.9356, 0.0558, 0.7858], ["N", 0.339, 0.9853, 0.8946], ["O", 0.9909, 0.154, 0.8234], ["O", 0.2926, 0.5633, 0.9067], ["O", 0.0217, 0.9999, 0.634], ["O", 0.8323, 0.1552, 0.6349], ["O", 0.5106, 0.5756, 0.7708], ["O", 0.3591, 0.2623, 0.9665], ["N", 0.0227, 0.9982, 0.7418], ["O", 0.4707, 0.8541, 0.8328], ["La", 0.5052, 0.0685, 0.8524], ["O", 0.6142, 0.4173, 0.7351], ["O", 0.886, 0.0294, 0.6924], ["La", 0.356, 0.6192, 0.8525], ["O", 0.5047, 0.3157, 0.6786], ["O", 0.6923, 0.8431, 0.6351], ["O", 0.1748, 0.8484, 0.9556], ["O", 0.9721, 0.9768, 0.9586], ["O", 0.858, 0.1694, 0.9626], ["O", 0.653, 0.1075, 0.7053], ["La", 0.8969, 0.0734, 0.8722], ["O", 0.2186, 0.1748, 0.6875], ["Sc", 0.0052, 0.1503, 0.9384], ["Sc", 0.7198, 0.9988, 0.7265], ["N", 0.1609, 0.347, 0.9538], ["N", 0.3924, 0.1271, 0.7426], ["Sc", 0.9998, 0.8233, 0.7683], ["O", 0.6209, 0.2248, 0.8029], ["Sc", 0.9736, 0.6747, 0.6558], ["O", 0.3263, 0.1576, 0.6344], ["O", 0.4131, 0.3844, 0.913], ["O", 0.8756, 0.4353, 0.7493], ["O", 0.173, 0.3341, 0.6366], ["La", 0.6557, 0.2099, 0.7566], ["O", 0.1589, 0.8303, 0.6346], ["O", 0.6882, 0.3339, 0.6342], ["Sc", 0.2341, 0.1287, 0.765], ["O", 0.2443, 0.2967, 0.7421], ["Sc", 0.8622, 0.0047, 0.6503], ["La", 0.5344, 0.6888, 0.6685], ["O", 0.4746, 0.959, 0.633], ["Sc", 0.4144, 0.291, 0.7174], ["La", 0.8408, 0.7427, 0.8319], ["Sc", 0.7719, 0.8193, 0.9394], ["La", 0.4375, 0.1949, 0.9311], ["La", 0.9685, 0.3592, 0.6611], ["O", 0.7227, 0.6691, 0.9093], ["O", 0.8169, 0.6429, 0.6327], ["La", 0.8204, 0.5337, 0.9361], ["O", 0.7532, 0.5031, 0.8453], ["O", 0.0855, 0.3546, 0.6998], ["La", 0.3429, 0.8963, 0.7283], ["O", 0.8325, 0.6962, 0.741], ["O", 0.678, 0.352, 0.9006], ["Sc", 0.2182, 0.3408, 0.8988], ["O", 0.7865, 0.8655, 0.7958], ["O", 0.327, 0.9595, 0.68], ["N", 0.114, 0.128, 0.9007], ["O", 0.1389, 0.7732, 0.7542], ["Sc", 0.3115, 0.7997, 0.6533], ["O", 0.289, 0.6377, 0.962], ["O", 0.0358, 0.5493, 0.6337], ["Sc", 0.1013, 0.4821, 0.9324], ["La", 0.2025, 0.1567, 0.8385], ["Sc", 0.0729, 0.1718, 0.7157], ["La", 0.7096, 0.1479, 0.9294], ["Sc", 0.3072, 0.4509, 0.7772], ["O", 0.0999, 0.9978, 0.796], ["La", 0.3458, 0.8251, 0.9312], ["O", 0.2432, 0.5627, 0.7513], ["O", 0.8668, 0.4976, 0.6808], ["O", 0.9876, 0.91, 0.8615], ["Sc", 0.2591, 0.5196, 0.7127], ["Sc", 0.3275, 0.3146, 0.6554], ["O", 0.2597, 0.5526, 0.8074], ["La", 0.5664, 0.3929, 0.8079], ["O", 0.0176, 0.8332, 0.6834], ["O", 0.8029, 0.9936, 0.9164], ["N", 0.5066, 0.0179, 0.9554], ["O", 0.2806, 0.3827, 0.8592], ["La", 0.0656, 0.5668, 0.7791], ["O", 0.5046, 0.4915, 0.6368], ["O", 0.568, 0.6304, 0.8383], ["La", 0.8633, 0.3983, 0.8706], ["O", 0.9996, 0.5641, 0.9029], ["O", 0.8474, 0.1256, 0.7564], ["Sc", 0.6696, 0.4807, 0.6585]]}, "definitions": "The barrier for holes is the channel's valence edge less the insulator's, and that for electrons is the insulator's conduction edge less the channel's. By our own rule, the glass's valence edge passes over one filled level for every 20 anions, which in oxides usually puts it 0.2 to 0.7 eV under the highest, and with nitrogen can put it further. Its conduction edge passes over up to as many empty levels that are spread over fewer than ten atoms.", "run_times": ["r²SCAN and HSE06 on the channel's crystal (4 atoms): 11 s on 16 vCPUs (Intel Xeon).", "melt, quench and vibrations of the glass with PET-MAD, 6 runs (97 atoms): 1,010 to 1,946 s each on 4 vCPUs (AMD EPYC, Intel Xeon).", "r²SCAN relaxation of the glass in the DFT code, 6 runs (97 atoms): 165 to 887 s each on 16 vCPUs (Intel Xeon).", "levels of the glass in the DFT code, once with HSE06 and twice with dielectric-dependent PBE0, 6 runs (97 atoms): 393 to 632 s each on 16 vCPUs (Intel Xeon).", "melt and quench of the insulator on the channel with PET-MAD, 10 runs (279 atoms): 744 to 1,573 s each on 16 vCPUs (AMD EPYC, Intel Xeon).", "r²SCAN relaxation of the stack in the DFT code, 10 runs (369 atoms): 526 to 1,465 s each on 16 vCPUs (AMD EPYC, Intel Xeon)."]}